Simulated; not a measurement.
{"formula": "CuGa2AsTe2", "space_group": "I-4m2", "property": "orbital make-up of the electronic states", "method": {"name": "r²SCAN+rVV10, with Löwdin's projections of the states", "program": "our DFT code", "known_error": "In our tests on 61 crystals, our DFT code and VASP agreed within 0.05 eV on a centre and 1 point on a share nine times in ten, but another choice of orbitals often changes a share by 10 to 60% of itself, and typically moves a centre by 0.1 eV, or by 0.3 for an early metal's d and 0.7 for a metal's p."}, "notes": ["Our DFT code projects the states on free atoms' orbitals, made orthogonal by Löwdin's method, and our own script averages over energy, so counts and shares are approximate.", "A shell's centre is the mean energy of the middle 80% of its filled states, over all its element's atoms, and its marks are the means around their 10% and 90% points. Its count includes its share of the bonds, so a formally empty shell has one too.", "Energies are from the valence-band top, and states are counted down to −12 eV, or −17 for Ga 4s, Ga 4p, As 4s, As 4p, Te 5s and Te 5p. A shell may have gaps between its marks, so its centre is a mean and needn't be a level. Weight in a distant band can pull a mark far out, and the centre too.", "The shares of the highest filled and the lowest empty state are means over any states that are degenerate with them. Those within 0.3 eV can differ, since a flatter band nearby can outweigh that state.", "The rest of the states lies in shells that aren't named, such as most elements' outer s, or in no orbital, as between the atoms. Most metals' empty p shells aren't projected on, so their neighbours' counts and shares take in part of that weight.", "These states are calculated without spin–orbit coupling, which would split Te 5p, and could mix or swap the make-up of the band edges.", "The remaining notes are on the crystal's structure and ground state.", "The ground state's two gaps alone don't show whether spin–orbit coupling has inverted the bands.", "r²SCAN+rVV10 puts Cu's and Ag's filled d levels too high, so such a compound's gap is typically 0.6 to 1.1 eV too narrow, and can close.", "With spin–orbit coupling a gap in r²SCAN+rVV10 is usually too narrow, unless the bands are inverted, so it needn't be nearer the real one than the gap without."], "values": {"filled_shells": {"Cu 3d": {"electrons_per_atom": 9.8, "centre_eV": -2.48, "lower_mark_eV": -3.7, "upper_mark_eV": -1.3}, "Ga 4s": {"electrons_per_atom": 1.1, "centre_eV": -7.59, "lower_mark_eV": -12.6, "upper_mark_eV": -4.1}, "Ga 4p": {"electrons_per_atom": 1.9, "centre_eV": null, "lower_mark_eV": null, "upper_mark_eV": -2.0}, "As 4s": {"electrons_per_atom": 1.5, "centre_eV": -11.69, "lower_mark_eV": -13.3, "upper_mark_eV": -7.3}, "As 4p": {"electrons_per_atom": 3.6, "centre_eV": -3.82, "lower_mark_eV": -7.1, "upper_mark_eV": -1.7}, "Te 5s": {"electrons_per_atom": 1.7, "centre_eV": -11.92, "lower_mark_eV": -12.8, "upper_mark_eV": -7.8}, "Te 5p": {"electrons_per_atom": 4.4, "centre_eV": -3.46, "lower_mark_eV": -6.1, "upper_mark_eV": -1.0}}, "shares_within_0.3_eV_of_the_valence_band_top_percent": {"Te 5p": 54, "Cu 3d": 27, "As 4p": 11, "Ga 4p": 4, "the rest": 3}, "shares_within_0.3_eV_of_the_conduction_band_bottom_percent": {"Ga 4s": 37, "Te 5p": 15, "Ga 4p": 14, "As 4s": 11, "As 4p": 9, "Te 5s": 7, "Cu 3d": 3, "the rest": 5}, "shares_of_the_highest_filled_state_percent": {"Te 5p": 57, "Cu 3d": 25, "As 4p": 13, "Ga 4p": 2, "the rest": 2}, "shares_of_the_lowest_empty_state_percent": {"Ga 4s": 44, "Te 5p": 16, "Te 5s": 15, "As 4s": 12, "Cu 3d": 3, "the rest": 9}}, "structure": {"cell": {"a": 4.14, "c": 17.763}, "sites": [["Cu", "2a", 0, 0, 0], ["Ga", "4e", 0, 0, 0.3266], ["As", "2c", 0, 0.5, 0.25], ["Te", "4f", 0, 0.5, 0.582]], "relaxed_in": "r²SCAN+rVV10", "starting_structure": "a calculated one, made by putting other elements into a structure from the Materials Project or the Crystallography Open Database and relaxing it with the learned potential PET-OMat"}, "ground_state": {"method": "r²SCAN+rVV10", "program": "our DFT code", "energy_above_hull_meV_per_atom": 17, "magnetic_order": "none"}, "notes_on_the_results": {"notes": ["Part of Ga 4p lies far down, among the s bands, which pull its lower mark down to −12.1 eV, and can pull its centre too, which comes out at −5.28 eV, so neither is given as a value."]}, "run_times": {"this_property": ["Our DFT code, r²SCAN+rVV10 single point with density of states (6 atoms, 7×7×7 k-mesh, 14×14×14 k-mesh for the density of states): 22 s on 16 vCPUs (AMD EPYC)."]}}